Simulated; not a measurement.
{"formula": "Ti2FeAl2", "space_group": "I4_1/amd", "property": "relaxed structure and formation energy", "method": {"name": "r²SCAN", "program": "dft", "known_error": "On magnetic metals in our tests, it missed measured formation enthalpies by 0.08 eV per atom and volumes by 2% on average. Its competing phases and elements may have used any of our builds. Put on one zero, their energies agreed within 0.13 meV per atom in nine of ten, but about one magnetic run in fifty ended in another state."}, "notes": ["A learned potential took the relaxation's first steps, and DFT finished it. No distortion of lower symmetry was looked for, except any that an order of spins or orbitals brings, so the crystal may be unstable against one.", "The hull is built from a list of measured and predicted phases of these elements, in the same method. Most of those were relaxed by a learned potential and then loosely by DFT, which in a few left the potential's cell as it was.", "In our tests the cohesive energies of 22 transition metals missed by 0.4 eV per atom on average, and a compound carries its elements' errors in proportion.", "The states at the Fermi level are averaged over about 0.1 eV.", "The formation energy is relative to ω-Ti (lower in r²SCAN than its usual form), ferromagnetic bcc Fe and fcc Al.", "Our list of phases has no other structure of this formula, so none was compared.", "r²SCAN puts the magnetic metals Cr, Fe and Co too low in energy beside many of their compounds, so one that has been made can seem unstable, most of all where that element is among its competing phases. In our tests, the formation energies of CoSb, Co₂P, Zr₂Co, HfCo₂, FeGe, FeSi and Cr₃Si lay about 0.1 to 0.2 eV per atom above measured ones, but those of Pt's alloys with Cr or Fe (CrPt₃, FePt, FePt₃ and Fe₃Pt) lay about as far below."], "caution": "Some of these results are doubtful; see the notes after them.", "structure": {"origin_choice": 2, "cell": {"a": 4.108, "c": 18.556}, "sites": [["Ti", "8e", 0, 0.25, 0.0543], ["Fe", "4a", 0, 0.75, 0.125], ["Al", "8e", 0, 0.25, 0.1992]], "relaxed_in": "r²SCAN", "before_relaxation": {"source": "a calculated one from the Alexandria database", "space_group": "I4_1/amd", "origin_choice": 2, "cell": {"a": 4.119, "c": 18.62}, "sites": [["Ti", "8e", 0, 0.25, 0.0538], ["Fe", "4a", 0, 0.75, 0.125], ["Al", "8e", 0, 0.25, 0.199]]}}, "values": {"formation_energy_eV_per_atom": -0.276, "energy_above_hull_meV_per_atom": 121, "cohesive_energy_eV_per_atom": 4.52, "band_gap_eV": 0.0, "states_at_fermi_level_per_eV_per_atom": 0.2, "unenhanced_sommerfeld_coefficient_mJ_per_K2_per_mol_of_atoms": 0.47, "density_g_per_cm3": 4.36, "volume_Å3_per_atom": 15.65, "magnetic_order": "ferrimagnetic", "kind_of_order_is_decided_in_this_method": false, "net_moment_μB_per_formula_unit": 0.05, "dimensions_of_bonding": 3, "is_polar": false, "nearest_neighbours_Å": {"Ti–Fe": 2.44, "Fe–Al": 2.47}, "neighbours": {"Ti": "2 Fe at 2.44 Å (115° apart), 7 Al (1 at 2.69, 2 at 2.83 and 4 at 2.91 Å) and 2 Ti at 2.88 Å", "Fe": "4 Ti at 2.44 Å and 4 Al at 2.47 Å", "Al": "2 Fe at 2.47 Å, 7 Ti (1 at 2.69, 2 at 2.83 and 4 at 2.91 Å) and 2 Al at 2.79 Å"}, "lowest_mixture_of_other_formulas": [{"formula": "Ti5Fe2Al4", "space_group": "Pbam", "share_of_atoms": 0.55, "formation_energy_eV_per_atom": -0.394, "structure_is_from": "our own calculations"}, {"formula": "TiAl2", "space_group": "I4_1/amd", "share_of_atoms": 0.25, "formation_energy_eV_per_atom": -0.471, "structure_is_from": "the Materials Project"}, {"formula": "Ti2Fe3Al", "space_group": "P6_3/mmc", "share_of_atoms": 0.2, "formation_energy_eV_per_atom": -0.31, "structure_is_by_analogy": true}], "energy_above_that_mixture_meV_per_atom": 121}, "notes_on_the_results": {"notes": ["The magnetic order is undecided, since the lowest states are too close to rank with confidence. DFT often gives a metal weak moments that the real one lacks, so this one's may not be real.", "It has no gap, as the valence and conduction bands overlap, by at least 0.46 eV."]}, "run_times": {"relaxation_and_ground_state": ["The learned potential PET-OMat, first guess at the structure, which DFT may not use (10 atoms): 8 s on 4 vCPUs (AMD EPYC).", "r²SCAN single point, 7 runs (10 atoms): from 15 s (400 k-points, light settings) to 85 s (400 k-points, spin-polarised, light settings) on 4 vCPUs (Intel Xeon), summing to 3.7 min.", "r²SCAN single point, 10 runs (spin-polarised): from 14 s (20 atoms, 128 k-points, light settings) to 72 s (20 atoms, 288 k-points) on 16 vCPUs, summing to 5.0 min.", "r²SCAN relaxation, 4 runs: from 13 s (10 atoms, 576 k-points, 5 steps) to 49 s (20 atoms, 288 k-points, spin-polarised, 5 steps) on 16 vCPUs, summing to 1.7 min.", "r²SCAN single point (20 atoms, 288 k-points, spin-polarised, light settings): 2.3 min on 16 vCPUs (Intel Xeon).", "r²SCAN single point, 3 runs (10 atoms, spin-polarised, light settings): from 55 s (256 k-points) to 72 s (243 k-points) on 4 vCPUs (Intel Xeon), summing to 3.1 min.", "r²SCAN single point with band energies, 3 runs (10 atoms, 576 k-points, spin-polarised): from 14 s (bands at 23 k-points) to 30 s (bands at 157 k-points) on 16 vCPUs (Intel Xeon), summing to 66 s.", "Together these used 3.1 vCPU-hours."]}}